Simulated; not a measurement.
{"material": "PdS₂ on MoSeTe", "family": "stacked monolayers of transition-metal dichalcogenides", "design": {"first": "MoSeTe", "second": "PdS2"}, "what": "The band offsets of one monolayer on another. The barrier for an electron is the second sheet's conduction edge less the first's, and for a hole the first's valence edge less the second's. Where a sheet's two faces are of different elements, the one named last faces the other sheet. A polar sheet's free structure may be given either way up. No sheet's stability was tested. Structures are Cartesian, in Å.", "method": "Each free sheet is relaxed in r²SCAN+rVV10 within its structure type, after a rough relaxation in PBEsol. Its band edges against the vacuum are HSE06's, with r²SCAN's shift by spin–orbit coupling. A slightly strained common cell, relaxed in r²SCAN+rVV10, adds the dipole that joining makes. It stands for a twisted or incommensurate stack, on which the spacing and binding depend. The sheets' mixing of states and screening of each other are left out, as are excitons, and an alloy is one ordered cell. All is in VASP, without spin polarisation.", "check_against_measurements": {"summary": "Five measured barriers for electrons, all between dichalcogenides of Mo, W or Pt, were missed by 0.07 eV on average, and the difference between two that share a sheet by 0.13 eV, against 0.29 for predicting no change. Three are differences of excitons' energies that neglect their binding, so are probably too small (Baranowski 2017, Catanzaro 2023, Zhao 2024), one is converted from a valence offset (Li 2021, with Goryca 2019's gaps), and the only one from tunnelling spectra was missed by 0.26 eV (Zhang 2025). No polar sheet, no sheet of Zr, Hf or Pd, and no gap or binding energy was checked.", "properties": {"barrier for electrons": {"bar": "missed, with only five measured junctions and four independent changes, where it asks for six of each (their error in a change was 0.13 eV, against 0.29 for predicting none)", "least_change_taken_as_resolved": "0.3 eV"}}, "failed": {"barrier for holes": "an error in a change of 1.12 eV, against a bar of 0.35 and 1.07 for predicting no change, mostly through three doubtful measurements among nine"}}, "first": {"name": "MoSeTe", "formula": "MoTeSe", "structure_type": "trigonal prisms, like MoS₂", "edges_against_the_facing_vacuum_eV": {"r2SCAN": {"valence": -4.926, "conduction": -3.547}, "HSE06": {"valence": -5.104, "conduction": -3.388}, "HSE06_with_spin_orbit_shift": {"valence": -4.988, "conduction": -3.395}}, "edges_in_this_cell's_zone": ["K", "K"], "gap_eV": 1.592, "least_direct_gap_eV": 1.592, "vacuum_rise_from_far_to_facing_side_eV": -0.82, "before_relaxing": {"symbols": ["Se", "Mo", "Te"], "cell": [[3.3536, 0.0, 0.0], [-1.6768, 2.904303, 0.0], [0.0, 0.0, 17.613473]], "positions": [[-0.0, 1.936202, 7.0], [0.0, 0.0, 8.674731], [-0.0, 1.936202, 10.613473]]}, "relaxed": {"symbols": ["Se", "Mo", "Te"], "cell": [[3.423682, 0.0, 0.0], [-1.711841, 2.964995, 0.0], [0.0, 0.0, 17.458476]], "positions": [[-0.0, 1.976664, 7.0], [-0.0, 0.0, 8.606471], [-0.0, 1.976664, 10.458476]]}}, "second": {"name": "PdS2", "formula": "PdS2", "structure_type": "pentagons, like PdSe₂", "edges_against_the_facing_vacuum_eV": {"r2SCAN": {"valence": -5.717, "conduction": -4.298}, "HSE06": {"valence": -6.219, "conduction": -3.982}, "HSE06_with_spin_orbit_shift": {"valence": -6.212, "conduction": -3.998}}, "edges_in_this_cell's_zone": ["0.41 Å⁻¹ from Γ", "0.81 Å⁻¹ from Γ"], "gap_eV": 2.214, "least_direct_gap_eV": 2.674, "vacuum_rise_from_far_to_facing_side_eV": -0.0, "before_relaxing": {"symbols": ["Pd", "Pd", "S", "S", "S", "S"], "cell": [[5.4168, 0.0, 0.0], [0.0, 5.5388, 0.0], [0.0, 0.0, 15.3176]], "positions": [[0.0, 0.0, 7.6588], [2.7084, 2.7694, 7.6588], [2.112552, -0.636962, 7.0], [-2.112552, 0.636962, 8.3176], [0.595848, 2.132438, 7.0], [-0.595848, -2.132438, 8.3176]]}, "relaxed": {"symbols": ["Pd", "Pd", "S", "S", "S", "S"], "cell": [[5.40475, 0.0, 0.0], [0.0, 5.522563, 0.0], [0.0, 0.0, 15.2937]], "positions": [[0.0, 0.0, 7.64685], [2.702375, 2.761282, 7.64685], [2.150235, 4.914822, 7.0], [3.254515, 0.607741, 8.2937], [0.55214, 2.15354, 7.0], [4.85261, 3.369023, 8.2937]]}}, "alignment": "type II, with electrons in PdS₂ and holes in MoSeTe, 1.06 eV apart", "barriers_from_first_into_second_eV": {"electron": -0.536, "hole": 1.158}, "stack": {"principal_strains": [[0.0012, -0.011], [0.0114, -0.0012]], "spacing_A": 3.496, "rigid_binding_meV_per_A2": 16.93, "rise_of_second_sheet_by_the_dipole_eV": 0.067, "before_relaxing": {"symbols": ["Se", "Mo", "Te", "Se", "Mo", "Te", "Se", "Mo", "Te", "Se", "Mo", "Te", "Se", "Mo", "Te", "Se", "Mo", "Te", "Se", "Mo", "Te", "Se", "Mo", "Te", "Se", "Mo", "Te", "Se", "Mo", "Te", "Se", "Mo", "Te", "Se", "Mo", "Te", "Se", "Mo", "Te", "Se", "Mo", "Te", "Se", "Mo", "Te", "Pd", "Pd", "S", "S", "S", "S", "Pd", "Pd", "S", "S", "S", "S", "Pd", "Pd", "S", "S", "S", "S", "Pd", "Pd", "S", "S", "S", "S", "Pd", "Pd", "S", "S", "S", "S"], "cell": [[12.241829, 0.0, 0.0], [-0.344537, 12.31563, 0.0], [0.0, 0.0, 22.244176]], "positions": [[4.341405, 10.126184, 7.0], [2.94292, 11.494588, 8.606471], [4.341405, 10.126184, 10.458476], [7.628862, 9.305142, 7.0], [6.230377, 10.673546, 8.606471], [7.628862, 9.305142, 10.458476], [10.916319, 8.4841, 7.0], [9.517833, 9.852504, 8.606471], [10.916319, 8.4841, 10.458476], [1.961947, 7.663058, 7.0], [0.563461, 9.031462, 8.606471], [1.961947, 7.663058, 10.458476], [5.249404, 6.842016, 7.0], [3.850918, 8.21042, 8.606471], [5.249404, 6.842016, 10.458476], [8.536861, 6.020974, 7.0], [7.138375, 7.389378, 8.606471], [8.536861, 6.020974, 10.458476], [11.824317, 5.199932, 7.0], [10.425832, 6.568336, 8.606471], [11.824317, 5.199932, 10.458476], [2.869945, 4.37889, 7.0], [1.47146, 5.747294, 8.606471], [2.869945, 4.37889, 10.458476], [6.157402, 3.557848, 7.0], [4.758917, 4.926252, 8.606471], [6.157402, 3.557848, 10.458476], [9.444859, 2.736806, 7.0], [8.046373, 4.10521, 8.606471], [9.444859, 2.736806, 10.458476], [0.490487, 1.915764, 7.0], [11.33383, 3.284168, 8.606471], [0.490487, 1.915764, 10.458476], [3.777944, 1.094722, 7.0], [2.379458, 2.463126, 8.606471], [3.777944, 1.094722, 10.458476], [7.065401, 0.27368, 7.0], [5.666915, 1.642084, 8.606471], [7.065401, 0.27368, 10.458476], [10.00832, 11.768268, 7.0], [8.954372, 0.821042, 8.606471], [10.00832, 11.768268, 10.458476], [1.053949, 10.947226, 7.0], [0.0, 0.0, 8.606471], [1.053949, 10.947226, 10.458476], [7.379468, 10.022504, 14.597326], [6.258646, 6.327814, 14.597326], [7.760337, 4.658436, 15.244176], [4.756955, 7.997193, 13.950476], [7.894754, 7.849868, 15.244176], [4.622537, 4.805761, 13.950476], [9.965648, 5.096252, 14.597326], [8.844827, 1.401563, 14.597326], [10.001981, 12.047814, 15.244176], [7.343135, 3.070941, 13.950476], [10.480935, 2.923616, 15.244176], [6.864181, 12.195139, 13.950476], [2.551644, 7.559378, 14.597326], [1.430822, 3.864688, 14.597326], [2.932513, 2.19531, 15.244176], [12.170959, 5.534067, 13.950476], [3.06693, 5.386742, 15.244176], [12.036542, 2.342635, 13.950476], [5.137824, 2.633126, 14.597326], [3.672466, 11.254066, 14.597326], [5.174157, 9.584688, 15.244176], [2.515311, 0.607815, 13.950476], [5.653111, 0.460491, 15.244176], [2.036357, 9.732013, 13.950476], [0.31, 0.17, 14.597326], [11.08647, 8.79094, 14.597326], [0.346333, 7.121562, 15.244176], [9.584779, 10.460319, 13.950476], [0.48075, 10.312994, 15.244176], [9.450362, 7.268887, 13.950476]]}, "relaxed": {"symbols": ["Se", "Mo", "Te", "Se", "Mo", "Te", "Se", "Mo", "Te", "Se", "Mo", "Te", "Se", "Mo", "Te", "Se", "Mo", "Te", "Se", "Mo", "Te", "Se", "Mo", "Te", "Se", "Mo", "Te", "Se", "Mo", "Te", "Se", "Mo", "Te", "Se", "Mo", "Te", "Se", "Mo", "Te", "Se", "Mo", "Te", "Se", "Mo", "Te", "Pd", "Pd", "S", "S", "S", "S", "Pd", "Pd", "S", "S", "S", "S", "Pd", "Pd", "S", "S", "S", "S", "Pd", "Pd", "S", "S", "S", "S", "Pd", "Pd", "S", "S", "S", "S"], "cell": [[12.241829, 0.0, 0.0], [-0.344537, 12.31563, 0.0], [0.0, 0.0, 22.26435]], "positions": [[4.340567, 10.123089, 7.014426], [2.943725, 11.498408, 8.626094], [4.343073, 10.129525, 10.496232], [7.632187, 9.303036, 7.015879], [6.22891, 10.672564, 8.623453], [7.627481, 9.305127, 10.496682], [10.916765, 8.485503, 7.018625], [9.516662, 9.858112, 8.633024], [10.921266, 8.48263, 10.491925], [1.964111, 7.663892, 7.014886], [0.56535, 9.034688, 8.630373], [1.96252, 7.654513, 10.49332], [5.249186, 6.844906, 7.012974], [3.84909, 8.21565, 8.630906], [5.249826, 6.831586, 10.478358], [8.535741, 6.019292, 7.010458], [7.139364, 7.392473, 8.626382], [8.531084, 6.009693, 10.486507], [11.821606, 5.200135, 7.008473], [10.419048, 6.572379, 8.624744], [11.817553, 5.183427, 10.463427], [2.866567, 4.380543, 7.00239], [1.471044, 5.749474, 8.620456], [2.862103, 4.37304, 10.486138], [6.158445, 3.563761, 7.001342], [4.75006, 4.929174, 8.617101], [6.147988, 3.555582, 10.470093], [9.4429, 2.73958, 7.000349], [8.04536, 4.10643, 8.620347], [9.447213, 2.733092, 10.486518], [0.494571, 1.913482, 7.0], [11.329579, 3.279594, 8.61202], [0.50306, 1.909196, 10.462953], [3.776931, 1.087716, 7.000123], [2.385012, 2.467728, 8.611421], [3.793581, 1.100689, 10.47383], [7.067247, 0.266431, 7.00085], [5.665069, 1.649581, 8.601641], [7.068574, 0.28401, 10.453792], [10.008001, 11.760379, 7.005525], [8.958462, 0.830868, 8.608477], [10.011449, 11.783889, 10.478175], [1.058657, 10.940133, 7.011066], [0.000608, 0.002123, 8.61033], [1.048082, 10.957074, 10.483928], [7.373584, 10.010198, 14.607726], [6.264641, 6.324719, 14.582903], [7.764684, 4.670525, 15.235378], [4.757192, 7.994299, 13.96785], [7.889474, 7.842748, 15.242849], [4.628918, 4.801313, 13.947345], [9.965477, 5.096076, 14.593659], [8.847301, 1.398701, 14.599913], [10.007438, 12.057517, 15.230231], [7.346455, 3.05773, 13.97471], [10.471842, 2.930192, 15.254164], [6.863855, 12.183835, 14.007547], [2.555108, 7.554533, 14.592441], [1.434931, 3.866744, 14.583889], [2.934398, 2.206988, 15.223842], [-0.065325, 5.540969, 13.995345], [3.071825, 5.385123, 15.227535], [12.022193, 2.351798, 13.968075], [5.135248, 2.628055, 14.581607], [3.674181, 11.254072, 14.589013], [5.171139, 9.594419, 15.244863], [2.503381, 0.595602, 13.967598], [5.638343, 0.465511, 15.257627], [2.041388, 9.726632, 13.971238], [0.303377, 0.170298, 14.581574], [11.096164, 8.79034, 14.602088], [0.35988, 7.141926, 15.26435], [9.574848, 10.437559, 13.985715], [0.480324, 10.322249, 15.237039], [9.456846, 7.270383, 13.973833]]}}, "run_times": ["r²SCAN+rVV10 relaxation of a free sheet in VASP, on 9×9 k-points (3 atoms): 276 s on 16 vCPUs (Intel Xeon).", "r²SCAN and HSE06 bands of a free sheet in VASP, on 18×18 k-points (3 atoms): 312 s on 16 vCPUs (Intel Xeon).", "r²SCAN bands of a free sheet with spin–orbit coupling in VASP, on 36×36 k-points (3 atoms): 416 s on 16 vCPUs (Intel Xeon).", "r²SCAN+rVV10 relaxation of a free sheet in VASP, on 6×6 k-points (6 atoms): 737 s on 16 vCPUs (Intel Xeon).", "r²SCAN and HSE06 bands of a free sheet in VASP, on 10×8 k-points (6 atoms): 448 s on 16 vCPUs (Intel Xeon).", "r²SCAN bands of a free sheet with spin–orbit coupling in VASP, on 20×16 k-points (6 atoms): 824 s on 16 vCPUs (Intel Xeon).", "r²SCAN+rVV10 search for the stack's spacing in VASP, on 2×2 k-points (75 atoms): 502 s on 60 vCPUs (Intel Xeon).", "r²SCAN+rVV10 relaxation of the stack in VASP, on 2×2 k-points (75 atoms): 3,027 s on 60 vCPUs (AMD EPYC).", "r²SCAN+rVV10 energy and dipole of the stack in VASP, on 2×2 k-points (75 atoms): 1,107 s on 60 vCPUs (AMD EPYC).", "r²SCAN+rVV10 energy and dipole of the stack's lower sheet in VASP, on 2×2 k-points (45 atoms): 343 s on 60 vCPUs (Intel Xeon).", "r²SCAN+rVV10 energy and dipole of the stack's upper sheet in VASP, on 2×2 k-points (30 atoms): 706 s on 60 vCPUs (AMD EPYC)."]}